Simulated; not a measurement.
{"property": "capture of carriers at a defect's level", "host": "monoclinic HfO₂", "formula": "HfO2", "space_group": "P2_1/c", "defect": "La on a site of Hf next to Sn on a site of Hf", "symbol": "La_Hf–Sn_Hf", "level": "(+1/0)", "series": ["Capture at the levels of La_Hf–Sn_Hf in monoclinic HfO₂", "Capture at the (+1/0) level of La_Hf in monoclinic HfO₂, alone and with a neighbouring defect", "Capture at the (+1/0) level of Sn_Hf in monoclinic HfO₂, alone and with a neighbouring defect"], "method": "Every value is calculated by DFT, and not measured, in our plane-wave PAW DFT code. Each is under its method's name: the screened hybrid HSE06; DD-r²SCAN, which is r²SCAN with a share of 1/ε∞ = 0.22 of unscreened exact exchange; the middle-range hybrid HISS; or plain r²SCAN, whose gap is too narrow. The cell has 144 sites, on r²SCAN's lattice, with one mean-value k-point and smooth cutoffs centred on 510 eV (HSE06 and HISS) and 540 eV (DD-r²SCAN and r²SCAN). Each charge's start came from a search of many sites, shapes and spins in r²SCAN and HSE06, on an earlier build. HSE06 relaxed those starts. To find two states that a downhill path joins, one charge's structure is then given the other charge and relaxed. Each method relaxed both states at those spins, and followed each along the line through the minima, with closed shells kept unpolarised. Lower electronic states were searched for at both minima's structures, and not at the other points. The points take a looser SCF tolerance than the default, which moved a test's energy by under 0.2 meV. Where the carrier leaves its orbital on the defect, the difference of the two curves is extended as a straight line. Levels have Kumagai and Oba's correction (Phys. Rev. B 89, 195205), and count from that method's own band edges. The ions beyond the cell are added, as a second vibration that a point charge displaces, to the relaxation energies, Huang–Rhys factors, light, barriers and cross-sections. Cross-sections follow Alkauskas, Yan and Van de Walle (Phys. Rev. B 90, 075202), on each method's anharmonic curves. All take HSE06's electron–phonon coupling with the bands within 26 meV of the edge, uncorrected for the cell's charge, and a point charge's Sommerfeld factor at HSE06's harmonic mean mass. That analysis is by our own code. There is no spin–orbit coupling, dispersion term, vibrational entropy or narrowing of the gap by vibrations.", "lab_check": {"result": "This kind missed most of the marks that were set before it was compared with measurements. Only its levels passed. The figures are HSE06's, mostly for Si, Ge and GaN, and no gate oxide or silicon nitride was checked.", "levels": "Passed in HSE06 and DD-r²SCAN, and missed in the other two. 55 of 57 were found, and missed by 0.13 eV on average (10% of the gap), and by up to 0.67. DD-r²SCAN's missed by 0.13, HISS's by 0.18 and r²SCAN's by 0.28. Differences within a host missed by 0.14 eV, which is 90% of their mean size, though those over 0.2 eV had the right sign in 93% of pairs. The only three in oxides (Ga₂O₃ and ZnO) were all about 0.4 eV too shallow (34 to 71% of their depth). HSE06's gaps of GaN and AlN are 8% too narrow, and the other hybrids' 5 to 16% too wide. Oxides' gaps may be further off.", "relaxation_energies": "Missed. 20 were too large by 0.17 eV on average (53% of the measured mean), as an offset and not a factor, and the other hybrids' were larger still. In GaN about 0.07 eV of that comes from how the measured ones are defined. Changes within a host were good to 28%, and those over 0.1 eV had the right sign in 96% of pairs. Ten phonon energies were 37% too low, largely as they leave out the ions beyond the cell.", "light": "Missed. All 16 energies were too low, by 0.45 eV on average (17%; DD-r²SCAN's missed by 12% and HISS's by 11%) and by up to 1.3 in ZnO, though changes over 0.2 eV within a host all had the right sign. Ten widths in GaN were within 11% on average, but their order was unreliable.", "cross_sections": "Missed badly. 30 of 44 got a value. The 16 that release under three times their relaxation energy were off by a median factor of 10, and by up to 10⁵. The other 14 were off by a median factor of about 6,000, and by up to 10¹⁰ or more, nearly all too low, as were all 7 at attractive centres.", "barriers": "Missed. The cross-sections' own had a value for only 11, which missed by 0.02 eV on average, or as much as their size. Of the 16 classical barriers on the curves, 8 were under 0.1 eV, and the rest were 0.12 to 2.3 eV. So a high barrier or a small cross-section here doesn't show that the real capture is slow."}, "known_error": "A random sample, of 69 levels of 25 defects, was repeated in HSE06 in a cell about twice as large, at one k-point. In gaps over 2 eV the levels moved by 0.3% of the gap on average, the relaxation energies by 1.5% of their mean and the barriers by 5% of theirs. In narrower gaps those were 1.3%, 7% and 27%, the last mostly in a few cases. Cross-sections typically moved under twofold, but at worst by over 10⁵ (in Ge). By the later, fuller set of those repeats, about one in nine distances between the minima, and one in seven Huang–Rhys factors, moved by 10% or more. Searching 26 crossings in all coordinates changed their barriers by about 20% of their mean, and lowered 5 by over 0.1 eV. In a small cell, VASP's HSE06 repeated 172 sums of the two relaxation energies to 0.3% of their mean in the wider gaps, and to 0.5% in the narrower. In one more it ended in another electronic state, and was 55% higher. A barrier that rests on an extended curve is rough. Searching 61 defects again, with three times the random moves, found a lower state at 7 of their 183 stable charges (4%).", "definitions": "Q is the mass-weighted distance along the straight line from the higher charge's minimum (x = 0) to the lower's (x = 1). A charge's relaxation energy is its energy at the other's structure above its own minimum. Its phonon energy is from the cell's curvature along Q about that minimum, and its Huang–Rhys factor counts the phonons in its relaxation. A barrier on the curves is the least classical energy at which the two states meet, with the carrier at its band's edge. Tunnelling or a crossing off the line can make a real activation energy far lower, and a repulsive centre's field adds to it. Marcus's is (released − λ)²/4λ, for the mean relaxation energy λ, where the two are within twofold. A capture is inverted if it releases more than the final charge's relaxation energy. Light's energies are vertical ones, between the level and that band's edge. They're given where they lie in the gap and both charges keep the carrier on the defect, and don't show that it glows. A width is at half height, for a Gaussian. It takes one vibration along the line for all those in the cell, and so is narrower than they would give wherever soft and stiff ones both take part. A cross-section is for direct capture by many phonons alone, into one final structure, and is the coefficient over √(3kT/m), with the density-of-states mass. It leaves out capture through excited or hydrogen-like states, other vibrations, Auger capture and light, so a real one can be far larger. The carrier is taken to be in its band, though many oxides trap holes by themselves. A host's atom between the sites, with an empty site beside it, has sometimes just swung aside by about 1 Å, with its bonds whole. A small v is a vacancy.", "notes_with_values_in_HSE06_unless_they_name_another_method": ["In this host HSE06 traps a hole with no defect, about 0.11 eV from its band's edge. So a defect binds one only by as much as its level is deeper than that.", "Some of these results are doubtful; see the notes after them."], "band_gap_eV": {"HSE06": 5.72, "DD-r²SCAN": 6.58, "HISS": 6.58, "r²SCAN": 4.59}, "level_above_valence_band_eV": {"HSE06": 0.33, "DD-r²SCAN": 0.75, "HISS": 0.73}, "distance_between_the_minima_u½Å": {"HSE06": 2.94, "DD-r²SCAN": 2.88, "HISS": 2.97}, "longest_move_of_an_atom_Å": {"HSE06": 0.34, "DD-r²SCAN": 0.32, "HISS": 0.26}, "part_of_each_relaxation_energy_from_ions_beyond_the_cell_eV": 0.28, "states": [{"charge": 1, "net_spin_μB": 2, "structure_in_HSE06": "One La lies on a 7-fold site of Hf, with 7 O at 2.30 to 2.46 Å. One Sn lies on a 7-fold site of Hf, with 6 O at 2.00 to 2.14 Å. Those two atoms are 3.83 Å apart.", "relaxation_is_a_rough_one_from_an_extended_curve_in": "HSE06, DD-r²SCAN and HISS", "relaxation_energy_eV": {"HSE06": 1.11, "DD-r²SCAN": 1.03, "HISS": 1.26}, "phonon_energy_meV": {"HSE06": 30, "DD-r²SCAN": 32, "HISS": 32}, "Huang_Rhys_factor": {"HSE06": 31.0, "DD-r²SCAN": 27.0, "HISS": 34.0}}, {"charge": 0, "net_spin_μB": 1, "structure_in_HSE06": "One La lies on a 7-fold site of Hf, with 7 O at 2.23 to 2.47 Å. One Sn lies on a 7-fold site of Hf, with 6 O at 2.00 to 2.13 Å. Those two atoms are 3.82 Å apart.", "relaxation_energy_eV": {"HSE06": 1.46, "DD-r²SCAN": 1.45, "HISS": 1.44}, "phonon_energy_meV": {"HSE06": 32, "DD-r²SCAN": 33, "HISS": 33}, "Huang_Rhys_factor": {"HSE06": 40.0, "DD-r²SCAN": 39.0, "HISS": 39.0}}], "electron_capture": {"reaction": "La_Hf–Sn_Hf(+1) + e⁻ → La_Hf–Sn_Hf(0)", "centre": "attractive", "energy_released_eV": {"HSE06": 5.39, "DD-r²SCAN": 5.83, "HISS": 5.85}, "barrier_rests_on_an_extended_curve_in": "HSE06, DD-r²SCAN and HISS", "barrier_on_the_curves_eV": {"HSE06": "over 2.5", "DD-r²SCAN": "over 2.5", "HISS": "over 2.5"}, "Marcus's_barrier_eV": {"HSE06": "over 2.5", "DD-r²SCAN": "over 2.5", "HISS": "over 2.5"}, "emitted_light_eV": {"HSE06": 3.92, "DD-r²SCAN": 4.39, "HISS": 4.4}, "its_width_at_0_K_eV": {"HSE06": 0.64, "DD-r²SCAN": 0.62, "HISS": 0.59}, "doubts_on_the_cross_section": "In HSE06 the capture releases over three times its relaxation energy, where one vibration gives far too little, and other routes usually take over. An attractive centre often captures much faster through its hydrogen-like states.", "direct_multiphonon_cross_section_at_300_K_cm²": {"HSE06": "under 1e-24", "DD-r²SCAN": "under 1e-24", "HISS": "under 1e-24"}, "in_HSE06": {"coupling_eV_per_u½Å": 0.017, "coupling_taken_at": "La_Hf–Sn_Hf(+1)", "Sommerfeld_factor_at_300_K": 10.0}}, "hole_capture": {"reaction": "La_Hf–Sn_Hf(0) + h⁺ → La_Hf–Sn_Hf(+1)", "centre": "neutral", "energy_released_eV": {"HSE06": 0.33, "DD-r²SCAN": 0.75, "HISS": 0.73}, "barrier_rests_on_an_extended_curve_in": "HSE06, DD-r²SCAN and HISS", "barrier_on_the_curves_eV": {"DD-r²SCAN": 0.03, "HISS": 0.06}, "Marcus's_barrier_eV": {"HSE06": 0.18, "DD-r²SCAN": 0.05, "HISS": 0.07}, "absorbed_light_that_frees_the_carrier_eV": {"HSE06": 1.8, "DD-r²SCAN": 2.19, "HISS": 2.17}, "doubts_on_the_cross_section": "A value over 1.4e-14 cm² passes what s-wave scattering allows at 300 K, so it only shows that the capture is very fast.", "direct_multiphonon_cross_section_at_300_K_cm²": {"HSE06": 5.4e-16, "DD-r²SCAN": 5.9e-14, "HISS": 1.2e-14}, "its_range_among_the_hybrids_in_decades": 2.0, "in_HSE06": {"coupling_eV_per_u½Å": 0.066, "coupling_taken_at": "La_Hf–Sn_Hf(+1)", "Sommerfeld_factor_at_300_K": 1.0, "coefficient_at_300_K_cm³_per_s": 3.6e-09, "cross_section_cm²": {"150 K": 7e-17, "450 K": 1.5e-15}, "its_activation_energy_near_300_K_eV": 0.07}}, "agreement_between_methods": {"the_level_lies": {"in the gap's lower half": "HSE06, DD-r²SCAN and HISS"}, "the_lower_barrier_on_the_curves_is": {"the hole's": "HSE06, DD-r²SCAN and HISS"}, "the_electron's_capture_is": {"inverted": "HSE06, DD-r²SCAN and HISS"}, "the_hole's_capture_is": {"not inverted": "HSE06, DD-r²SCAN and HISS"}, "range_of_λ_among_the_hybrids_as_percent_of_its_mean": 9}, "atoms_in_HSE06": {"orbital_that_takes_the_carrier": "By Löwdin's projections at x = 0.5 and one k-point, which can make like atoms differ, it has 39% on O8 (mostly p) and 30% on O15 (mostly p), and 11% on the half of the atoms that is furthest from the defect.", "bonds_and_near_distances_that_change_most_Å_from_+1_to_0": ["O8–O15 2.29 → 2.71", "Hf1–O8 2.229 → 2.076", "Hf4–O15 2.243 → 2.113", "O8–La1 2.338 → 2.229", "O14–Hf2 2.172 → 2.266", "Hf2–O16 2.173 → 2.256", "Hf3–O13 2.221 → 2.147"], "columns": "atom | place at x = 0, in Å from the defect's middle | move to x = 1, in Å | moments at x = 0 and 1, in μB | Bader charges likewise", "nearest_atoms": ["La1 | -1.35 1.32 0.28 | 0.00 -0.01 0.00 | 0.05 0.03 | 2.21 2.20", "Sn1 | 1.35 -1.32 -0.28 | 0.01 0.00 0.00 | 0.00 0.00 | 2.62 2.62", "O1 | -0.46 -2.17 -0.37 | 0.01 0.00 0.00 | 0.00 0.00 | -1.36 -1.36", "O2 | 0.76 0.29 0.76 | 0.01 -0.01 0.01 | 0.34 0.35 | -1.15 -1.14", "O3 | 2.44 -2.72 -1.33 | 0.00 0.00 0.00 | 0.00 0.00 | -1.39 -1.39", "O4 | 2.05 -2.49 1.28 | 0.00 0.00 0.00 | 0.00 0.00 | -1.38 -1.38", "O5 | 0.52 -0.43 -1.95 | -0.01 0.02 0.01 | 0.00 0.00 | -1.36 -1.37", "O6 | 2.90 -0.07 -1.04 | 0.00 -0.01 0.00 | 0.00 0.00 | -1.40 -1.40", "O7 | -2.33 -0.15 -1.21 | -0.01 -0.01 -0.01 | 0.00 0.00 | -1.39 -1.40", "O8 | -0.42 3.41 -0.21 | 0.10 -0.25 -0.21 | 0.49 0.00 | -1.03 -1.35", "O9 | -0.71 2.11 2.39 | 0.00 0.01 0.00 | 0.01 0.00 | -1.34 -1.35", "O10 | -2.70 -0.19 1.56 | -0.03 -0.03 0.02 | 0.01 0.00 | -1.39 -1.40", "O11 | -2.66 2.57 -1.38 | -0.04 -0.01 0.00 | 0.01 0.00 | -1.40 -1.40", "O12 | -3.14 2.61 1.38 | 0.00 0.00 0.01 | 0.01 0.01 | -1.39 -1.40", "O13 | 0.02 2.10 -2.86 | 0.04 0.01 -0.11 | 0.01 0.00 | -1.37 -1.36", "Hf1 | -1.11 3.73 -2.31 | 0.02 -0.06 0.03 | 0.00 0.00 | 2.77 2.77", "Hf2 | 1.51 4.08 -0.11 | -0.13 0.02 0.00 | -0.01 0.00 | 2.75 2.75", "O14 | 2.42 2.50 -1.28 | 0.02 -0.01 -0.02 | 0.00 0.00 | -1.41 -1.41", "O15 | 0.14 5.50 0.55 | 0.07 0.12 0.06 | 0.38 0.00 | -1.12 -1.36", "Hf3 | -0.69 1.47 -4.87 | 0.01 0.00 -0.01 | 0.00 0.00 | 2.77 2.77", "O16 | 2.48 5.14 1.53 | 0.03 0.00 0.03 | 0.00 0.00 | -1.41 -1.41", "Hf4 | 0.90 6.20 2.54 | 0.00 0.00 -0.02 | 0.01 0.00 | 2.77 2.76"]}, "curves_in_HSE06": {"columns": "x | Q in u½Å | the cell's energy in eV above its own minimum, of La_Hf–Sn_Hf(+1) | of La_Hf–Sn_Hf(0). Brackets mark a point that the curve leaves out, as one charge's electrons are changing their state there or before it, and a dash one that wasn't obtained.", "points": ["-1.44 | -4.22 | 2.626 | –", "-1.09 | -3.22 | 1.426 | –", "-0.75 | -2.21 | 0.625 | –", "-0.41 | -1.21 | 0.174 | (1.806)", "0.00 | 0.00 | 0.000 | 1.180", "0.25 | 0.74 | 0.054 | 0.646", "0.50 | 1.47 | 0.195 | 0.279", "0.75 | 2.21 | (0.351) | 0.068", "1.00 | 2.94 | (0.379) | 0.000", "1.36 | 3.99 | (0.505) | 0.130", "1.77 | 5.20 | (0.938) | 0.589", "2.20 | 6.46 | (1.712) | 1.394", "2.65 | 7.79 | (2.881) | 2.600"]}, "host_crystal": {"primitive_cell_Å": ["5.1136 0.0000 -0.0068", "0.0000 5.1816 0.0000", "-0.8647 0.0000 5.2237"], "supercell_matrix": [[-1, 2, -1], [1, 2, 1], [2, -1, -1]], "nearest_image_Å": 12.4, "means_over_directions_in_r²SCAN": {"optical_permittivity": 4.55, "static_permittivity": 17.6, "mean_longitudinal_optical_phonon_meV": 83}, "masses_of_one_band_and_valley_in_HSE06": {"electron": {"density_of_states": 1.6, "harmonic_mean": 1.3}, "hole": {"density_of_states": 3.1, "harmonic_mean": 2.7}}}, "notes_on_the_results": {"notes_with_values_in_HSE06_unless_they_name_another_method": ["The search for starts, in HSE06 or r²SCAN, met a state well under its own lowest La_Hf–Sn_Hf(+1), at this charge or another, in which the host had rearranged further or another defect had formed. That state wasn't taken as a start.", "In r²SCAN a carrier spread over the cell on relaxing, so there are no values.", "With no defect, this host traps two holes in HSE06 as an O–O bond, and this level is little deeper than that, if at all. "]}, "run_times": ["HSE06 relaxation and search for lower electronic states in our DFT code, 3 runs (144 atoms): 38 to 41 s each on one H100.", "HSE06 in our DFT code: both charges' relaxations, the points of both curves, and the searches for lower electronic states (144 atoms): 278 s on one H100.", "HSE06 relaxation of the perfect supercell, and band edges in the primitive cell, in our DFT code (144 atoms): 19 s on one H200.", "HSE06 electron–phonon couplings with the band edges in our DFT code (144 atoms): 125 s on one H100.", "DD-r²SCAN in our DFT code: both charges' relaxations, the points of both curves, and the searches for lower electronic states (144 atoms): 466 s on one H100.", "DD-r²SCAN relaxation of the perfect supercell, and band edges in the primitive cell, in our DFT code (144 atoms): 17 s on one H200.", "HISS in our DFT code: both charges' relaxations, the points of both curves, and the searches for lower electronic states (144 atoms): 387 s on one H100.", "HISS relaxation of the perfect supercell, and band edges in the primitive cell, in our DFT code (144 atoms): 49 s on one H200.", "r²SCAN in our DFT code: both charges' relaxations, the points of both curves, and the searches for lower electronic states (144 atoms): 1,376 s on 32 vCPUs (Intel Xeon 6975P-C).", "r²SCAN relaxation of the perfect supercell, and band edges in the primitive cell, in our DFT code (144 atoms): 20 s on 32 vCPUs (AMD EPYC)."]}